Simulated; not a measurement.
{"formula": "BaPd2S4", "space_group": "P2_1/m", "property": "point defect", "of": {"defect": "N on S's site", "site": ["S", "2e", 0.0263, 0.25, 0.7876]}, "method": {"name": "HSE06 supercell at one k-point, with the atoms held where r²SCAN left them after a search in PBEsol, and corrected for its size", "program": "VASP 6.6.1, with our DFT code for the band gap and the permittivities, and pydefect 0.10.1 for the correction", "known_error": "Only two deep acceptors' levels were checked, which were 0.06 and 0.13 eV deeper than measured."}, "notes": ["Only the nearest neighbours are listed, so longer bonds may be left out."], "caution": "Some of these results are doubtful; see the notes after them.", "structure": {"cell": {"a": 6.753, "b": 6.82, "c": 7.269, "beta": 110.05}, "sites": [["Ba", "2e", 0.285, 0.25, 0.4945], ["Pd", "2a", 0, 0, 0], ["Pd", "2e", 0.517, 0.25, 0.0109], ["S", "2e", 0.0263, 0.25, 0.7876], ["S", "2e", 0.7964, 0.25, 0.5094], ["S", "4f", 0.3675, 0.0046, 0.1443]], "relaxed_in": "r²SCAN", "starting_structure": "a calculated one from the Materials Project"}, "values": {"host_band_gap_eV": 1.78, "stable_charges": [1, 0, -1], "transition_levels": [{"charges": "+1/0", "above_valence_band_eV": 0.34, "below_conduction_band_eV": 1.44}, {"charges": "0/-1", "above_valence_band_eV": 1.7, "below_conduction_band_eV": 0.08}]}, "ground_state": {"method": "r²SCAN", "program": "our DFT code", "energy_above_hull_meV_per_atom": 0, "magnetic_order": "none"}, "notes_on_the_results": {"notes": ["Charges from +1 to −1 were calculated, in a supercell of 56 atoms whose images lie 10.5 Å apart. There, at one mean-value k-point, away from Γ, VASP relaxed eleven defect structures with PBEsol, and then, with r²SCAN, the best at each charge that the defect held. A relaxation stops, often at its first step in the second functional, once it is predicted to gain under 4 meV more in the first or 8 meV in the second, and that gain is counted. One that runs out of steps may have up to 50 meV left. The size correction (after Kumagai and Oba) uses a static permittivity of 12.5 to 15.5 by axis. Of three sites it is on the one that is lowest at a charge of −1, by 0.11 and 0.50 eV in PBEsol. Its other charges were started only there, and on another site its levels may differ.", "VASP then ran HSE06 on four of the defect's structures and on the perfect cell, with the atoms held. Those are the states that were stable in r²SCAN or might become so, and the hybrid hasn't tested any other charge. The valence-band top is the perfect cell's highest level, moved by r²SCAN's step from its k-point to the true top, and the gap of 1.8 eV is HSE06's by our DFT code.", "As the Fermi level rises through the gap, the defect's charge goes from +1 to 0, then −1. (+1/0) lies 0.34 eV above the valence-band top and 1.44 eV below the conduction-band bottom. (0/−1) lies 1.70 eV above the valence-band top and 0.08 eV below the conduction-band bottom.", "Counting from the valence-band top, the study from r²SCAN's energies, in the same gap, has (+1/0) at 0.57 eV; (0/−1) at 1.58 eV.", "At a charge of −1, it has 1 S at 1.73 Å and 2 Pd at 2.10 Å, where S had 1 S at 2.09 Å and 2 Pd at 2.35 Å. At a charge of 0, with one unpaired electron and 67% of the atoms' spin on one N, it has 1 S at 1.65 Å and 2 Pd at 2.03 Å, where S had 1 S at 2.09 Å and 2 Pd at 2.35 Å, and lies 0.5 Å off the site. At a charge of +1, it has 1 S at 1.62 Å and 2 Pd at 1.99 Å, where S had 1 S at 2.09 Å and 2 Pd at 2.35 Å, and lies 0.5 Å off the site.", "At a charge of +1, HSE06 leaves a force of 0.9 eV/Å, net of any in the perfect cell, on an atom, so that state might gain up to some tenths of an eV by relaxing.", "The level (0/−1) lies so near the conduction-band bottom that the charge −1 may not be stable.", "The remaining notes are on the crystal's structure and ground state.", "At its size, the gap in r²SCAN is typically 20 to 40% too narrow, by our tests, and can be under half the real one."]}, "run_times": {"this_property": ["Our DFT code, r²SCAN single point (14 atoms, 36 k-points): 8 s on 4 vCPUs (AMD EPYC).", "Our DFT code, HSE06 single point with band energies (14 atoms, 48 k-points, bands at 3 k-points): 3.5 min on 16 vCPUs (AMD EPYC).", "Our DFT code, r²SCAN single point with band energies (14 atoms, 72 k-points, bands at 4 k-points): 13 s on 4 vCPUs (AMD EPYC).", "Our DFT code, r²SCAN DFPT Γ-point phonons, permittivity and Born charges with their ground state (14 atoms, 72 k-points, further k-points of its own for the field's response): 58 s on 16 vCPUs (AMD EPYC).", "pydefect, finite-size charge corrections, 23 runs: 2 to 4 s each on 4 vCPUs (AMD EPYC), summing to 58 s.", "Its runs, timed or not, include those on the perfect crystal, and the semilocal search for the defect's structures."]}}